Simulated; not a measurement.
{"formula": "Cs2KTlF6", "space_group": "Fm-3m", "property": "spin–orbit splittings at the band edges", "method": {"name": "r²SCAN with spin–orbit coupling", "program": "dft", "known_error": "In our tests on 11 semiconductors with no atom heavier than tellurium, r²SCAN's split-off energies were typically 5% under the measured ones (in Carrier and Wei, arXiv:cond-mat/0403409), while its gaps are usually too narrow, and its spin splittings have had only one test against measurement (Sakano et al., arXiv:1205.3005)."}, "notes": ["The bands, and so the gap, were made self-consistent with spin–orbit coupling, with no atom moved.", "The crystal has an inversion, which with time reversal keeps every level twofold, so no band's spins are split.", "The remaining notes are on the crystal's structure and ground state.", "The gap of a halide in r²SCAN is typically 25 to 35% too narrow, by our tests."], "structure": {"cell": {"a": 9.394}, "sites": [["Cs", "8c", 0.25, 0.25, 0.25], ["K", "4a", 0, 0, 0], ["Tl", "4b", 0.5, 0.5, 0.5], ["F", "24e", 0.2693, 0, 0]], "relaxed_in": "r²SCAN", "starting_structure": "a calculated one from the Materials Project"}, "values": {"r²SCAN_gap_without_the_coupling_eV": 4.59, "r²SCAN_gap_with_the_coupling_eV": 4.56, "valence_top_at": "L", "conduction_bottom_at": "Γ", "valence_spin_splitting_meV": 0, "valence_spin_splitting_coefficient_α_eV_Å": 0, "conduction_spin_splitting_meV": 0, "conduction_spin_splitting_coefficient_α_eV_Å": 0}, "ground_state": {"method": "r²SCAN", "program": "dft", "energy_above_hull_meV_per_atom": 0, "magnetic_order": "none"}, "notes_on_the_results": {"notes": ["Without the coupling, neither edge is a threefold level that lies clear of the other bands, so no split-off energy is given."]}, "run_times": {"this_property": ["r²SCAN+SOC single point with band energies (10 atoms, 4×4×4 k-mesh, with a search for the band edges over many further k-points): 4 s on 16 vCPUs (AMD EPYC)."]}}